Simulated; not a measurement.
{"formula": "ScAgZnGa", "space_group": "F-43m", "property": "relaxed structure and formation energy", "method": {"name": "r²SCAN", "program": "dft", "known_error": "On alloys and other crystals with few anions or none in our tests, it missed measured formation enthalpies by 0.05 eV per atom and volumes by 1.5% on average. Its competing phases and elements may have used any of our builds. Put on one zero, their energies agreed within 0.13 meV per atom in nine of ten, but about one magnetic run in fifty ended in another state."}, "notes": ["A learned potential took the relaxation's first steps, and DFT finished it. No distortion of lower symmetry was looked for, except any that an order of spins or orbitals brings, so the crystal may be unstable against one.", "The hull is built from a list of measured and predicted phases of these elements, in the same method. Most of those were relaxed by a learned potential and then loosely by DFT, which in a few left the potential's cell as it was.", "In our tests the cohesive energies of 22 transition metals missed by 0.4 eV per atom on average, and a compound carries its elements' errors in proportion.", "The states at the Fermi level are averaged over about 0.1 eV.", "The formation energy is relative to hcp Sc (ferromagnetic in r²SCAN, unlike the real metal; the moments lower that metal by about 40 meV per Sc atom), fcc Ag, hcp Zn and α-Ga.", "Our list of phases has no other structure of this formula, so none was compared."], "values": {"formation_energy_eV_per_atom": -0.313, "energy_above_hull_meV_per_atom": 149, "cohesive_energy_eV_per_atom": 3.12, "band_gap_eV": 0.0, "states_at_fermi_level_per_eV_per_atom": 0.37, "unenhanced_sommerfeld_coefficient_mJ_per_K2_per_mol_of_atoms": 0.87, "density_g_per_cm3": 7.08, "volume_Å3_per_atom": 16.87, "magnetic_order": "none", "dimensions_of_bonding": 3, "is_polar": false, "nearest_neighbours_Å": {"Ag–Zn": 2.8, "Sc–Ga": 2.8, "Sc–Zn": 2.8}, "neighbours": {"Sc": "4 Zn at 2.80 Å, 4 Ga at 2.80 Å and 6 Ag at 3.23 Å", "Ag": "4 Zn at 2.80 Å, 4 Ga at 2.80 Å and 6 Sc at 3.23 Å", "Zn": "4 Ag at 2.80 Å, 4 Sc at 2.80 Å and 6 Ga at 3.23 Å", "Ga": "4 Sc at 2.80 Å, 4 Ag at 2.80 Å and 6 Zn at 3.23 Å"}, "lowest_mixture_of_other_formulas": [{"formula": "ScZnGa", "space_group": "P6_3mc", "share_of_atoms": 0.75, "formation_energy_eV_per_atom": -0.617, "structure_is_from": "our own calculations"}, {"formula": "Ag", "share_of_atoms": 0.25}], "energy_above_that_mixture_meV_per_atom": 149}, "structure": {"cell": {"a": 6.463}, "sites": [["Sc", "4a", 0, 0, 0], ["Ag", "4b", 0.5, 0.5, 0.5], ["Zn", "4c", 0.25, 0.25, 0.25], ["Ga", "4d", 0.75, 0.75, 0.75]], "relaxed_in": "r²SCAN", "before_relaxation": {"source": "a calculated one from the Alexandria database", "space_group": "F-43m", "cell": {"a": 6.524}, "sites": [["Sc", "4a", 0, 0, 0], ["Ag", "4b", 0.5, 0.5, 0.5], ["Zn", "4c", 0.25, 0.25, 0.25], ["Ga", "4d", 0.75, 0.75, 0.75]]}}, "notes_on_the_results": {"notes": ["No lower state came from starting with parallel or opposed spins. The first, coarse run had moments, which died in the relaxation."]}, "run_times": {"relaxation_and_ground_state": ["The learned potential PET-MAD, first guess at the structure, which DFT may not use (4 atoms): 10 s on 4 vCPUs (AMD EPYC).", "r²SCAN single point, 7 runs: from 4 s (4 atoms, 8×8×8 k-mesh, light settings) to 18 s (8 atoms, 256 k-points, spin-polarised, light settings) on 4 vCPUs (AMD EPYC), summing to 70 s.", "r²SCAN relaxation, 3 runs (4 atoms, 4 steps): from 7 s (8×8×8 k-mesh, spin-polarised) to 13 s (15×15×15 k-mesh) on 4 vCPUs (AMD EPYC), summing to 32 s.", "r²SCAN single point with band energies (4 atoms, 9×9×9 k-mesh, bands at 132 k-points): 5 s on 4 vCPUs (AMD EPYC).", "Together these used 7.8 vCPU-minutes."]}}